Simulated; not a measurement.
{"formula": "La6CuAl", "space_group": "I4/mmm", "property": "plasma frequency and Fermi velocity", "method": {"name": "r²SCAN", "program": "The DFT code and BoltzTraP2 26.3.1", "known_error": "In our tests on 28 metals, its plasma frequencies missed the measured ones by 13% in the median and were mostly too high, most of all in the magnets Fe and FeSn, at 1.7 and 2.6 times the measured."}, "notes": ["BoltzTraP2 interpolated the bands from 210 irreducible k-points. The sums over the Fermi surface are at 300 K, without spin–orbit coupling. The plasma frequency is Drude's, unscreened. All electrons are taken to have one mean free path λ, which isn't calculated. Correlations that make electrons heavier are left out.", "These are the figures of the magnetic order that is given, and can change much with that order.", "The remaining notes are on the crystal's structure and ground state.", "r²SCAN can give a metal moments that are too large, or that the real one lacks, and can choose the wrong order."], "values": {"plasma_frequency_eV": 2.5, "rms_fermi_velocity_1e5_m_per_s": 2.63, "resistivity_times_mean_free_path_1e-16_ohm_m2": 23.2, "lowest_plasma_frequency_eV": 1.86, "highest_plasma_frequency_eV": 2.77, "resistivity_times_mean_free_path_along_best_axis_1e-16_ohm_m2": 19.9, "resistivity_times_mean_free_path_along_worst_axis_1e-16_ohm_m2": 34.4}, "structure": {"cell": {"a": 5.451, "c": 17.44}, "sites": [["La", "4e", 0, 0, 0.255], ["La", "8g", 0, 0.5, 0.0998], ["Cu", "2a", 0, 0, 0], ["Al", "2b", 0, 0, 0.5]], "relaxed_in": "r²SCAN", "starting_structure": "a calculated one from the Alexandria database"}, "ground_state": {"method": "r²SCAN", "program": "dft", "energy_above_hull_meV_per_atom": 54, "magnetic_order": "antiferromagnetic"}, "notes_on_the_results": {"notes": ["The plasma frequency is 2.77 eV in the ab plane and 1.86 along c, with a root mean square of 2.50. On their own k-mesh, these sums have 1.12 states per eV and atom at the Fermi level.", "The resistivity times λ is 19.9 × 10⁻¹⁶ Ω m² in the ab plane and 34.4 along c, with a harmonic mean of 23.2."]}, "run_times": {"this_property": ["r²SCAN single point with band energies, 5 runs (8 atoms, 392 k-points, spin-polarised): from 36 s (bands at 38 k-points) to 99 s (bands at 320 k-points) on 16 vCPUs (AMD EPYC), summing to 6.0 min.", "BoltzTraP2, band interpolation and Boltzmann transport, 3 runs (8 atoms, 14 bands): from 3 s (87 irreducible k-points) to 5 s (210 irreducible k-points) on 4 vCPUs (AMD EPYC), summing to 12 s.", "Together these used 96 vCPU-minutes."]}}